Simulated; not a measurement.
{"formula": "SrPd2Al", "space_group": "R-3m", "property": "Bader charges", "method": {"name": "r²SCAN, with Bader's analysis of the density", "program": "our DFT code", "known_error": "In our tests on over 100 crystals, our DFT code's and VASP's mean charges of an element differed by 0.01 e in the median, and by about 0.3 e at most, in perchlorates, where our DFT code's match a calculation with all the electrons."}, "notes": ["A Bader charge is not an oxidation state: in a salt it's usually smaller, and in an alloy it also counts how the atoms share the space.", "Our own script averages the atoms' charges, and gives any maximum of the density on a bond between two like atoms of a non-metal or metalloid to those atoms.", "Electrons between the atoms, as in an electride, count as an atom's unless the density has a maximum there."], "structure": {"cell": {"a": 4.354, "c": 16.156}, "sites": [["Sr", "3a", 0, 0, 0], ["Pd", "6c", 0, 0, 0.1996], ["Al", "3b", 0, 0, 0.5]], "relaxed_in": "r²SCAN", "starting_structure": "a calculated one from the Alexandria database"}, "values": {"mean_charges_e": {"Sr": 1.39, "Pd": -1.44, "Al": 1.48}, "mean_basin_volumes_Å3": {"Sr": 20.3, "Pd": 28.2, "Al": 11.8}}, "ground_state": {"method": "r²SCAN", "program": "our DFT code", "energy_above_hull_meV_per_atom": 26, "magnetic_order": "none"}, "notes_on_the_results": {"notes": ["The remaining notes are on the crystal's structure and ground state.", "Another structure of this formula, one from Alexandria in space group Pmmn, lies 16 meV per atom below the crystal."]}, "run_times": {"this_property": ["Our DFT code, r²SCAN single point with Bader charges (4 atoms, 2,560 k-points): 27 s on 4 vCPUs (Intel Xeon)."]}}